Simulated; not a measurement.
{"formula": "La12Ru6Bi", "space_group": "Im-3", "property": "relaxed structure and formation energy", "method": {"name": "r²SCAN", "program": "dft", "known_error": "On alloys and other crystals with few anions or none in our tests, it missed measured formation enthalpies by 0.05 eV per atom and volumes by 1.5% on average. Its competing phases and elements may have used any of our builds. Put on one zero, their energies agreed within 0.13 meV per atom in nine of ten, but about one magnetic run in fifty ended in another state."}, "notes": ["The values with spin–orbit coupling rest on a further run, with no atom moved. All the others leave it out.", "The hull is built from a list of measured and predicted phases of these elements, in the same method. Most of those were relaxed by a learned potential and then loosely by DFT, which in a few left the potential's cell as it was.", "In our tests the cohesive energies of 22 transition metals missed by 0.4 eV per atom on average, and a compound carries its elements' errors in proportion.", "Without spin–orbit coupling, which lowers free atoms of Tl, Pb, Bi and Po, the cohesive energy is too high.", "The states at the Fermi level are averaged over about 0.1 eV.", "The formation energy is relative to double hcp La, hcp Ru and rhombohedral Bi.", "Our list of phases has no other structure of this formula, so none was compared."], "values": {"formation_energy_eV_per_atom": -0.333, "energy_above_hull_meV_per_atom": 92, "cohesive_energy_eV_per_atom": 4.92, "band_gap_eV": 0.0, "states_at_fermi_level_per_eV_per_atom": 1.03, "unenhanced_sommerfeld_coefficient_mJ_per_K2_per_mol_of_atoms": 2.43, "density_g_per_cm3": 7.43, "volume_Å3_per_atom": 29.22, "magnetic_order": "none", "formation_energy_with_spin_orbit_eV_per_atom": -0.328, "band_gap_with_spin_orbit_eV": 0.0, "states_at_fermi_level_with_spin_orbit_per_eV_per_atom": 1.02, "dimensions_of_bonding": 3, "is_polar": false, "nearest_neighbours_Å": {"La–Ru": 2.63, "La–Bi": 3.82}, "neighbours": {"La": "3 Ru (1 at 2.63 and 2 at 3.12 Å), 10 La at 3.70 to 4.06 Å and 1 Bi at 3.82 Å [1 more Ru at 3.67 Å]", "Ru": "6 La (2 at 2.63 and 4 at 3.12 Å) and 1 Ru at 2.72 Å", "Bi": "12 La at 3.82 Å [icosahedron]"}, "lowest_mixture_of_other_formulas": [{"formula": "La2Ru", "space_group": "Pnma", "share_of_atoms": 0.632, "formation_energy_eV_per_atom": -0.319, "structure_is_from": "OQMD"}, {"formula": "La3RuBi", "space_group": "Pnma", "share_of_atoms": 0.263, "formation_energy_eV_per_atom": -0.752, "structure_is_by_analogy": true}, {"formula": "LaRu", "space_group": "P6_3/mmc", "share_of_atoms": 0.105, "formation_energy_eV_per_atom": -0.244, "structure_is_from": "OQMD"}], "energy_above_that_mixture_meV_per_atom": 92}, "structure": {"cell": {"a": 10.355}, "sites": [["La", "24g", 0, 0.196, 0.3131], ["Ru", "12e", 0.1316, 0, 0.5], ["Bi", "2a", 0, 0, 0]], "relaxed_in": "r²SCAN", "before_relaxation": {"source": "a calculated one from the Alexandria database", "space_group": "Im-3", "cell": {"a": 10.361}, "sites": [["La", "24g", 0, 0.1927, 0.311], ["Ru", "12e", 0.1319, 0, 0.5], ["Bi", "2a", 0, 0, 0]]}}, "notes_on_the_results": {"notes": ["DFT reaches this structure both by itself and after a learned potential has taken the relaxation's first steps. No distortion of lower symmetry was looked for, except any that an order of spins or orbitals brings, so the crystal may be unstable against one.", "No lower state came from starting with parallel or opposed spins. The first, coarse run had moments, which died in the relaxation."]}, "run_times": {"relaxation_and_ground_state": ["The learned potential PET-MAD, first guess at the structure, which DFT may not use (19 atoms): 14 s on 4 vCPUs (AMD EPYC).", "r²SCAN single point, 7 runs (19 atoms): from 21 s (4×4×4 k-mesh, light settings) to 65 s (3×3×3 k-mesh, spin-polarised) on 4 vCPUs (Intel Xeon), summing to 5.4 min.", "r²SCAN single point, 10 runs: from 16 s to 65 s (both of those: 38 atoms, 32 k-points, spin-polarised, light settings) on 16 vCPUs (Intel Xeon), summing to 5.6 min.", "r²SCAN relaxation, 2 runs (19 atoms, 4×4×4 k-mesh, spin-polarised, 8 steps): 83 s to 1.8 min each on 16 vCPUs (Intel Xeon).", "r²SCAN relaxation (19 atoms, 3×3×3 k-mesh, 5 steps): 30 s on 4 vCPUs (Intel Xeon).", "r²SCAN single point with band energies (19 atoms, 5×5×5 k-mesh, bands at 35 k-points): 36 s on 16 vCPUs (Intel Xeon).", "r²SCAN single point with density of states (19 atoms, 32 k-points, 256-point k-mesh for the density of states): 20 s on 16 vCPUs (Intel Xeon).", "r²SCAN+SOC single point with density of states (19 atoms, 32 k-points, 256-point k-mesh for the density of states): 74 s on 16 vCPUs (Intel Xeon).", "Together these used 3.3 vCPU-hours."]}}